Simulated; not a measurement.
{"formula": "CrNi5As", "space_group": "P4/mmm", "property": "magnetocrystalline anisotropy and orbital moments", "method": {"name": "r²SCAN with spin–orbit coupling, in the projected form, by second variation, summed by tetrahedra", "program": "dft", "known_error": "On 20 ferromagnetic metals in our tests, given their measured structures and orders, it had the measured easy direction for 16 and the anisotropy constant within a factor of two for 10, but another order can reverse its sign. r²SCAN has no unique form for spins that can tilt. On 60 random magnets with small cells, in the DFT code but with smearing, older PAW data and coarser k-meshes, the spin–orbit part in its multicollinear form, which we trust less, differed from the projected form's by a median of 21%, and had the other sign for 6. In the projected form, second variation came within 10% of self-consistent runs for 56 of the 58 of those that had both."}, "notes": ["The anisotropy field is 2K/M, the magnetic hardness is √(K/μ₀M²), and the bound on the energy product is for a coercivity as large as that field.", "The anisotropy is for 0 K, and includes the dipolar energy. We haven't tested the orbital moments against measurements.", "An element's sites are numbered as they come in the structure.", "The remaining notes are on the crystal's structure and ground state.", "r²SCAN puts the magnetic metals Cr, Fe and Co too low in energy beside many of their compounds, so one that has been made can seem unstable, most of all where that element is among its competing phases.", "r²SCAN can give a metal moments that are too large, or that the real one lacks, and can choose the wrong order."], "structure": {"cell": {"a": 3.592, "c": 6.491}, "sites": [["Cr", "1a", 0, 0, 0], ["Ni", "1c", 0.5, 0.5, 0], ["Ni", "4i", 0, 0.5, 0.2707], ["As", "1d", 0.5, 0.5, 0.5]], "relaxed_in": "r²SCAN", "starting_structure": "a calculated one from the Alexandria database"}, "values": {"anisotropy_constant_MJ_per_m3": 0.46, "anisotropy_energy_meV_per_magnetic_atom": 0.24, "easy_axis": "c", "direction_is_clear_of_the_k_point_error": true, "anisotropy_field_T": 2.7, "magnetic_hardness_parameter": 1.75, "bound_on_the_energy_product_kJ_per_m3": 38, "spin_magnetisation_T": 0.44, "orbital_moments_μB": {"spins along c": {"Cr": 0.014, "Ni1": -0.004, "Ni2": -0.012}, "spins along a": {"Cr": 0.027, "Ni1": -0.008, "Ni2": -0.01}}}, "ground_state": {"method": "r²SCAN", "program": "dft", "energy_above_hull_meV_per_atom": 82, "magnetic_order": "ferromagnetic"}, "notes_on_the_results": {"notes": ["Spin–orbit coupling is added to the collinear state by second variation. In r²SCAN the spin moments within atomic spheres are Cr 2.66, Ni1 0.21, Ni2 0.04 μB.", "The easy axis is c. Spins at right angles to it, along a, cost 0.242 meV per magnetic atom more, so K = 0.46 MJ/m³, to within about 0.05 from the k-points and how they are summed.", "In meV per magnetic atom, the energy along a less that along c is made of +0.315 from spin–orbit coupling in second variation with smearing, −0.031 from removing the smearing and −0.042 from the dipolar fields between the atoms (without a sample's shape). Half the change in each element's spin–orbit energy is Cr +0.128, Ni +0.225, As −0.035. That splits what two elements cause together equally between them, and would add up to the first part if second order were exact.", "Orbital moments are means over a site's atoms, projected on orthogonalised (Löwdin) atomic orbitals, in second variation, and positive where parallel to the atom's spin.", "The dipolar part is summed over the spin density of the run without spin–orbit coupling. It leaves out each atom's field on itself, taking an atom to be all the points that lie nearest to it.", "In its projected form, r²SCAN sees the spin density only along the direction that is being tested, so a tilt of the spins away from that direction has no exchange field.", "The finest k-mesh has 3,456 points. The directions' energies are summed on it by tetrahedra, which have no smearing but converge more slowly with the k-mesh. The density, the spin and orbital moments and the elements' shares have a Gaussian smearing of 0.1 eV. The PAW data and the cutoff, of 528 eV, are the defaults of the DFT code."]}, "run_times": {"this_property": ["r²SCAN single point (7 atoms, 432 k-points, spin-polarised): 48 s on 4 vCPUs (Intel Xeon).", "NumPy and SciPy, dipolar sum over the spin density: 7 s on 4 vCPUs (Intel Xeon).", "r²SCAN single point with force-theorem magnetic anisotropy, continued from the converged state (7 atoms, 432 k-points, 3,456-point k-mesh for the non-self-consistent bands, spin-polarised): 5.5 min on 4 vCPUs (Intel Xeon).", "Together these used 26 vCPU-minutes."]}}